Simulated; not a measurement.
{"property": "adsorption energy", "adsorbate": "SiH(NMe2)3", "adsorbate_name": "tris(dimethylamino)silane", "adsorbate_formula": "C6H19N3Si", "surface": "bare monoclinic HfO₂(001)", "series": ["Adsorption of the dimethylaminosilanes on bare monoclinic HfO₂(001), changing the number of amino groups", "Adsorption of SiH(NMe2)3 on monoclinic HfO₂(001), changing how the surface is ended"], "definition": "The energy of the slab with one adsorbate, less those of the relaxed clean slab and the free adsorbate, so that a negative one means binding. It has no zero-point, thermal or spin–orbit term.", "method": "Plane-wave PAW DFT, with a dipole correction and Gaussian smearing of 0.01 eV, extrapolated to none. r²SCAN+rVV10 relaxed the slabs at a cutoff of 570 eV with the Γ point. rev-vdW-DF2, RPBE-D3, HSE06-D3 and ωB97M-V are self-consistent single points on those structures, at 510 eV (570 for ωB97M-V). D3 is the dftd3 library's, with zero damping for RPBE and Becke–Johnson damping for HSE06. The free adsorbate is in a box, at Γ, relaxed from a conformer that the learned potential OrbMol chose. The DFT code's cutoffs are the middle of a smooth edge, and its single points have its search for lower electronic states. The slab's runs have no spin, and that with the adsorbate was tested for a magnetic state.", "slab": "The slab was cut from the bulk crystal, with 4 trilayers, of which the lowest is held. Its back is bare and relaxed. Its cell has 64 O and 32 Hf, and one adsorbate on one side, which is 0.95 per nm².", "search": "The learned potential PET-MAD with D3 and another learned potential proposed poses from 240 starts and 48 further moves. DFT took a few steps in 10 trials, and went on to relax 3. The search was for the whole molecule, and didn't look for its reactions, whose products may lie much lower. Starts were put in contact, so a barrier may lie between the gas and a structure here.", "known_errors": "Against 25 measured energies of small molecules on bare MgO, TiO₂ and ZnO, r²SCAN+rVV10 passed our check. It missed them by 0.12 eV on average (20% of their mean), always binding too strongly, and changes between like cases by 0.08 eV (23%). The other methods' errors in the energies were 9% in rev-vdW-DF2, 17% in RPBE-D3, 24% in HSE06-D3 and 19% in ωB97M-V. None of those adsorbates had Si, so this case counts as unchecked. In 76 adsorptions of molecules on silicon and, less often, its oxide and nitride, mostly weak ones, the mean differences from our values corrected to CCSD(T) were 8% (0.05 eV) for r²SCAN+rVV10, 10% for rev-vdW-DF2, 12% for ωB97M-V, 15% for RPBE-D3 and 17% for HSE06-D3. In 70 random cases, two searches that were at least as thorough as this one differed by over 0.05 eV in five (by up to 1.2 eV, or about 50%), and in a sixth only one of them found a minimum with the molecule whole. So a lower structure is missed in a few per cent or more. In 25 cases, 1.3 to 2 times the area moved the energy by 0.02 eV on average (1%), and 0.19 at most. In 27 cases on nine crystalline faces, a slab half as thick again moved it by 0.01 eV on average (1%) and 0.08 at most, but on rutile TiO₂(110) the thickness moved it by up to 0.3 eV (12%).", "notes": ["The energies here count from a higher, metastable form."], "adsorption_energy_eV": {"r²SCAN+rVV10": -2.54, "rev-vdW-DF2": -2.04, "RPBE-D3": -1.93, "HSE06-D3": -2.61, "ωB97M-V": -2.71}, "agreement": "The 5 functionals agree on the sign. They span 0.78 eV, or 31% of r²SCAN+rVV10's value.", "lower_product_from_another_start": {"about": "So in r²SCAN+rVV10 the whole adsorbate is at best metastable. The barrier to this wasn't calculated and may be high, and other products may lie lower.", "binding": "It is split into C4H13N2Si (bonded to the surface's Hf and O) and C2H6N (bonded to the surface's Hf). Within the adsorbate 1 Si–N bond opened. Within the slab 2 Hf–O bonds opened and 2 Hf–O bonds formed.", "energy_from_the_same_zero_eV": {"r²SCAN+rVV10": -3.47, "rev-vdW-DF2": -2.87, "RPBE-D3": -2.63, "HSE06-D3": -3.58, "ωB97M-V": -3.67}}, "in_r²SCAN+rVV10": {"geometry": {"about": "A bond here is a distance within 0.4 Å of the sum of two covalent radii, or 0.3 Å with H.", "binding": "2 of its N are each bonded to 1 Hf of the surface; its Si is bonded to 1 O of the surface. Within the slab 1 Hf–O bond opened.", "bonds_to_the_surface": {"adsorbate N (which had bonds to 2 C and 1 Si) to surface Hf (which had bonds to 5 O)": {"ang": [2.19, 2.26], "bond_index_ICOBI": [0.58, 0.49]}, "adsorbate Si (which had bonds to 1 H and 3 N) to surface O (which had bonds to 2 Hf)": {"ang": [1.71], "bond_index_ICOBI": [0.67]}}, "height_of_its_lowest_N_over_the_outermost_O_ang": 1.54, "its_most_changed_bonds_free_and_adsorbed_ang": {"Si–N": [[1.716, 2.009], [1.718, 1.99], [1.713, 1.728]], "C–N": [[1.445, 1.479], [1.446, 1.479], [1.449, 1.482], [1.447, 1.467]], "C–H": [[1.101, 1.091], [1.1, 1.092], [1.09, 1.096], [1.099, 1.095]]}, "largest_move_in_the_slab_but_for_H_ang": {"O": 0.51}, "shortest_distance_to_its_periodic_images_ang": 2.76}, "parts_of_the_energy_eV": {"straining_the_slab": 1.98, "straining_the_adsorbate": 4.14, "between_its_periodic_images_without_the_slab": 0.0, "joining_the_two_in_those_shapes": -8.66}, "rVV10's_term_within_the_whole_eV": -0.86, "bader_charges_e": {"net_on_the_adsorbate's_atoms": 0.25, "at_its_closest_bonds_before_and_after": {"adsorbate N (which had bonds to 2 C and 1 Si)": [-1.53, -1.38], "surface Hf (which had bonds to 5 O)": [2.65, 2.64], "adsorbate Si (which had bonds to 1 H and 3 N)": [3.12, 3.11], "surface O (which had bonds to 2 Hf)": [-1.3, -1.53]}}, "dipole_of_the_free_adsorbate_debye": 0.69, "shift_of_the_vacuum_level_on_adsorption_eV": -0.94, "other_relaxed_structures": [{"binding": "2 of its N are each bonded to 1 Hf of the surface; its Si is bonded to 1 O of the surface; 1 of its H is bonded to 1 Hf of the surface.", "closest_bonds": ["adsorbate N (which had bonds to 2 C and 1 Si) to surface Hf (which had bonds to 5 O), 2.37 Å", "adsorbate Si (which had bonds to 1 H and 3 N) to surface O (which had bonds to 2 Hf), 1.71 Å"], "energy_from_the_same_zero_eV": -1.85}], "structure": {"about": "In Å, from the slab's nearest atom, with z along the outward normal.", "cell_ang": [[10.179, 0.0, 0.0], [0.0, 10.368, 0.0], [0.0, 0.0, 31.0]], "adsorbate": ["Si -0.31 -0.75 1.50", "H -0.57 -2.03 2.22", "C 0.25 1.84 2.48", "N -0.02 0.45 2.71", "C -0.11 0.14 4.12", "H -0.55 2.49 2.86", "H 0.35 2.05 1.41", "H 1.19 2.16 2.96", "H -0.32 -0.92 4.27", "H -0.90 0.72 4.62", "H 0.83 0.37 4.64", "C 2.55 -0.46 1.64", "N 1.53 -1.47 1.26", "C 1.80 -2.71 1.99", "H 2.36 0.50 1.14", "H 3.55 -0.80 1.39", "H 2.49 -0.25 2.72", "H 2.84 -3.02 1.83", "H 1.14 -3.51 1.65", "H 1.63 -2.56 3.06", "C -2.97 -1.77 2.01", "N -2.31 -0.65 1.30", "C -2.82 0.60 1.90", "H -2.61 -2.73 1.65", "H -4.06 -1.70 1.88", "H -2.78 -1.73 3.09", "H -2.56 0.64 2.97", "H -2.40 1.46 1.40", "H -3.91 0.64 1.80"], "nearest_atoms_of_the_slab": ["O 0.00 0.00 0.00", "Hf 1.77 -1.39 -0.91", "Hf -3.07 -1.28 -0.73", "O -1.91 2.71 -0.42", "O -4.64 -0.10 -0.24", "O -1.41 -2.59 -0.43", "O 3.38 -2.52 -0.54", "O 0.65 -5.33 -0.16", "O 3.34 2.62 -0.37", "O 2.84 0.08 -1.70", "Hf -0.78 1.39 -1.33", "O -2.23 0.07 -1.84", "Hf 4.47 1.20 -1.31", "Hf -0.46 -4.05 -1.32", "Hf 1.91 3.85 -1.10", "O -4.54 -5.12 -0.12", "O 0.88 2.38 -2.12", "Hf -3.38 3.98 -1.09", "O 1.08 -2.86 -2.15", "Hf 4.58 -3.87 -1.34", "O 5.48 -0.05 -2.88"]}}, "orbital_levels_from_the_vacuum_eV": {"about": "A thin slab's edges differ from a thick crystal's, and may be those of either face. An empty level within 1.2 eV of the vacuum is left out.", "r²SCAN+rVV10": {"clean_slab_over_the_whole_zone": {"highest_filled": -7.39, "lowest_empty": -3.16}, "free_adsorbate": {"highest_filled": -4.91}, "with_the_adsorbate_on_the_mesh": {"highest_filled": -4.9, "lowest_empty": -2.2, "shares_of_those_on_the_adsorbate": [0.98, 0.0]}}, "HSE06": {"clean_slab_over_the_whole_zone": {"highest_filled": -8.09, "lowest_empty": -2.76}, "free_adsorbate": {"highest_filled": -5.6}, "with_the_adsorbate_on_the_mesh": {"highest_filled": -5.56, "lowest_empty": -1.82, "shares_of_those_on_the_adsorbate": [0.98, 0.0]}}}, "runs_below": "They are those on the slab with its adsorbate, and any that ran out of memory. The references' had like inputs, and are left out with their warnings. The first steps were stopped after six on purpose, which the DFT code can call a failure.", "run_times": ["relaxations with a learned potential, and not DFT (125 atoms): 26 s on one shared H100.", "search for poses with the learned potential PET-MAD-S 1.6.0 and D3 (125 atoms): 1,989 s on 16 vCPUs (AMD EPYC).", "r²SCAN+rVV10 first steps from several poses in the DFT code, 3 runs (125 atoms): 210 to 432 s each on 8 vCPUs (AMD EPYC).", "r²SCAN+rVV10 relaxation, 3 runs (125 atoms): 154 to 353 s each on 8 vCPUs (AMD EPYC, Intel Xeon).", "r²SCAN+rVV10 single point, 3 runs (125 atoms): 199 to 321 s each on 8 vCPUs (AMD EPYC).", "rev-vdW-DF2 and RPBE single points, 2 runs (125 atoms): 54 to 61 s each on 8 vCPUs (AMD EPYC).", "HSE06 single point, 2 runs (125 atoms): 555 to 659 s each on 8 vCPUs (AMD EPYC).", "run in the DFT code that needed more memory, 2 runs: 556 to 663 s each on 8 vCPUs (AMD EPYC).", "ωB97M-V single point, 2 runs (125 atoms): 1,364 to 2,974 s each on 16 vCPUs (AMD EPYC, Intel Xeon)."]}